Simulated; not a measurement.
{"formula": "HfSn2", "space_group": "Cmcm", "property": "plasma frequency and Fermi velocity", "method": {"name": "r²SCAN", "program": "The DFT code and BoltzTraP2 26.3.1", "known_error": "In our tests on 28 metals, its plasma frequencies missed the measured ones by 13% in the median and were mostly too high, most of all in the magnets Fe and FeSn, at 1.7 and 2.6 times the measured."}, "notes": ["BoltzTraP2 interpolated the bands from 4784 irreducible k-points. The sums over the Fermi surface are at 300 K, without spin–orbit coupling. The plasma frequency is Drude's, unscreened. All electrons are taken to have one mean free path λ, which isn't calculated. Correlations that make electrons heavier are left out."], "structure": {"cell": {"a": 4.135, "b": 15.732, "c": 4.192}, "sites": [["Hf", "4c", 0, 0.1037, 0.25], ["Sn", "4c", 0, 0.4336, 0.25], ["Sn", "4c", 0, 0.7499, 0.25]], "relaxed_in": "r²SCAN", "starting_structure": "a calculated one from the Alexandria database"}, "values": {"plasma_frequency_eV": 3.5, "rms_fermi_velocity_1e5_m_per_s": 5.9, "resistivity_times_mean_free_path_1e-16_ohm_m2": 25.7, "lowest_plasma_frequency_eV": 2.28, "highest_plasma_frequency_eV": 4.06, "resistivity_times_mean_free_path_along_best_axis_1e-16_ohm_m2": 19.8, "resistivity_times_mean_free_path_along_worst_axis_1e-16_ohm_m2": 47.8}, "ground_state": {"method": "r²SCAN", "program": "dft", "energy_above_hull_meV_per_atom": 57, "magnetic_order": "none"}, "notes_on_the_results": {"notes": ["The plasma frequency is 4.06 eV along c, 3.89 along a and 2.28 along b, with a root mean square of 3.50. On their own k-mesh, these sums have 0.31 states per eV and atom at the Fermi level.", "The resistivity times λ is 19.8 × 10⁻¹⁶ Ω m² along c, 22.0 along a and 47.8 along b, with a harmonic mean of 25.7.", "The remaining notes are on the crystal's structure and ground state.", "The crystal lies 57 meV per atom above another structure of this formula, one from the Materials Project in space group P6_222."]}, "run_times": {"this_property": ["r²SCAN single point with band energies (6 atoms, 336 k-points, bands at 112 k-points): 28 s on 4 vCPUs (Intel Xeon).", "r²SCAN single point with band energies, 9 runs (6 atoms, 336 k-points): from 12 s (bands at 320 k-points) to 51 s (bands at 2,392 k-points) on 16 vCPUs (Intel Xeon), summing to 3.5 min.", "BoltzTraP2, band interpolation and Boltzmann transport, 4 runs (6 atoms): from 5 s (4 bands, 112 irreducible k-points) to 16 s (5 bands, 1,734 irreducible k-points) on 4 vCPUs (AMD EPYC), summing to 33 s.", "BoltzTraP2, band interpolation and Boltzmann transport (6 atoms, 5 bands, 4,784 irreducible k-points): 67 s on 32 vCPUs (Intel Xeon).", "Together these used 95 vCPU-minutes."]}}